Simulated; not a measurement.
{"formula": "Mg2MoO4", "space_group": "P4_122", "property": "relaxed structure and formation energy", "method": {"name": "r²SCAN+U (U = 2.7 eV on Mo)", "program": "our DFT code", "known_error": "On oxides and halides with a U in our tests, it missed measured formation enthalpies by 0.03 eV per atom and volumes by 1% on average. Its competing phases and elements may have used any of our builds. Put on one zero, their energies agreed within 0.13 meV per atom in nine of ten, but about one magnetic run in fifty ended in another state."}, "notes": ["The hull is built from a list of measured and predicted phases of these elements, in the same method. Most of those were relaxed by a learned potential and then loosely by DFT, which in a few left the potential's cell as it was.", "The energies of the metals with a U, and of O₂, F₂ and Cl₂, each have a shift that is fitted to measured formation enthalpies.", "A label such as Mg1 counts that element's sites, in the structure's order.", "The formation energy is relative to hcp Mg, Mo's fitted energy and O₂'s fitted energy.", "Our list of phases has no other structure of this formula, so none was compared.", "In r²SCAN+U, our DFT code puts Mo₂O₃, of which our lists have no measured sample, 0.2 eV per Mo below a mixture of Mo and MoO₂, with the metal at its fitted energy. VASP, whose U acts on other orbitals, puts it 0.1 eV above. So the energy of a reaction in which trivalent Mo changes its valence is unsure by a few tenths of an eV per Mo, which can bear on the energy above the hull.", "Its gap is called direct or indirect in the zone of the magnetic cell, which is twice as large as the crystal's primitive cell and folds its bands.", "The gap in r²SCAN+U may be too narrow, but a U on Mo or W can also open a gap in a crystal that is really a metal.", "r²SCAN+U can choose the wrong magnetic order, or give one to a crystal that really has none."], "caution": "Some of these results are doubtful; see the notes after them.", "values": {"formation_energy_eV_per_atom": -2.59, "energy_above_hull_meV_per_atom": 30, "band_gap_eV": 1.75, "gap_is_direct": false, "least_direct_gap_eV": 1.79, "density_g_per_cm3": 4.39, "volume_Å3_per_atom": 11.26, "magnetic_order": "antiferromagnetic", "kind_of_order_is_decided_in_this_method": true, "net_moment_μB_per_formula_unit": 0.0, "dimensions_of_bonding": 3, "is_polar": false, "nearest_neighbours_Å": {"Mg–O": 1.99, "Mo–O": 1.99}, "neighbours": {"Mg1": "6 O (2 at 2.06 and 4 at 2.10 Å) [MgO₆ octahedron, angles 84 to 98°]", "Mg2": "4 O at 1.99 Å [MgO₄ tetrahedron, angles 106 to 114°]", "Mo": "6 O (2 at 1.99, 2 at 2.06 and 2 at 2.12 Å) [MoO₆ octahedron, angles 86 to 95°]", "O1": "3 Mg (1 at 1.99, 1 at 2.06 and 1 at 2.10 Å) and 1 Mo at 1.99 Å", "O2": "2 Mg at 1.99 and 2.10 Å and 2 Mo at 2.06 and 2.12 Å"}, "shortest_distances_of_other_pairs_Å": {"Mg–Mo": 3.01, "Mg–Mg": 3.01, "Mo–Mo": 3.06}, "lowest_mixture_of_other_formulas": [{"formula": "MgO", "space_group": "Fm-3m", "share_of_atoms": 0.571, "formation_energy_eV_per_atom": -3.047, "structure_is_from": "the Materials Project"}, {"formula": "MoO2", "space_group": "P4_2/mnm", "share_of_atoms": 0.429, "formation_energy_eV_per_atom": -2.052, "structure_is_from": "the Materials Project"}], "energy_above_that_mixture_meV_per_atom": 30}, "structure": {"cell": {"a": 6.028, "c": 8.674}, "sites": [["Mg", "4a", 0, 0.2456, 0], ["Mg", "4c", 0.2453, 0.2453, 0.375], ["Mo", "4b", 0.5, 0.2466, 0], ["O", "8d", 0.0225, 0.2581, 0.7582], ["O", "8d", 0.2546, 0.4842, 0.9939]], "relaxed_in": "r²SCAN+U (U = 2.7 eV on Mo)", "before_relaxation": {"source": "a calculated one from the Alexandria database", "space_group": "P4_122", "cell": {"a": 6.187, "c": 8.636}, "sites": [["Mg", "4a", 0, 0.2314, 0], ["Mg", "4c", 0.2519, 0.2519, 0.375], ["Mo", "4b", 0.5, 0.2338, 0], ["O", "8d", 0.0112, 0.2556, 0.7581], ["O", "8d", 0.2556, 0.482, 0.9869]]}}, "notes_on_the_results": {"notes": ["DFT reaches this structure both by itself and after a learned potential has taken the relaxation's first steps. No distortion of lower symmetry was looked for, except any that an order of spins or orbitals brings, so the crystal may be unstable against one.", "Through its 6 O, Mg1 shares edges with 2 Mg and 4 Mo, and corners with 6 Mg (Mg–O–Mg 119 to 122°). Through its 4 O, Mg2 shares corners with 6 Mg (Mg–O–Mg 119 to 122°) and 6 Mo. Through its 6 O, Mo shares edges with 4 Mg and 2 Mo, and corners with 6 Mg.", "Occupations of the d shells' natural orbitals, out of 1 for each spin, with U = 2.7 eV on Mo: Mo, majority 0.98 × 2, 0.38, 0.33, 0.27 and minority 0.34, 0.31, 0.21, 0.16 × 2.", "The electrons with a U may settle in several states, and this is the lowest that a search found in this cell.", "A U works against bonds between atoms of Mo or W, and favours moments in their place. In our tests the U stretched the Mo–Mo pairs of four halides 0.6 to 0.7 Å beyond their measured lengths, which r²SCAN alone missed by 0.2 to 0.3. It stretched two other crystals' by 0.2, and left several as they were. In this crystal, atoms of Mo or W have moments, and their polyhedra share edges or faces. Not all such neighbours really bond. But if these do, their moments, their couplings and the gap may be false, and a form with shorter bonds may be more stable. An oxide may also seem much more stable than it is: of 36 with such moments, the U lowered the energy above the hull in 28, and by over 100 meV per atom in 11."]}, "run_times": {"relaxation_and_ground_state": ["The learned potential PET-MAD, first guess at the structure, which DFT may not use (28 atoms): 15 s on 4 vCPUs (AMD EPYC).", "Our DFT code, r²SCAN+U single point, 20 runs: from 15 s (28 atoms, 32 k-points, spin-polarised, light settings) to 4.1 min (28 atoms, 108 k-points, spin-polarised) on 4 vCPUs, summing to 22 min.", "Our DFT code, r²SCAN+U single point, 10 runs (spin-polarised): from 13 s (28 atoms, 36 k-points, light settings) to 66 s (56 atoms, 48 k-points, light settings) on 16 vCPUs, summing to 5.0 min.", "Our DFT code, r²SCAN+U search for the lowest filling of the orbitals, 4 runs (spin-polarised, light settings): from 29 s (56 atoms, 4 k-points) to 9.8 min (28 atoms, 8 k-points) on 4 vCPUs (Intel Xeon), summing to 18 min.", "Our DFT code, r²SCAN+U relaxation (28 atoms, 64 k-points, spin-polarised, 8 steps): 3.6 min on 16 vCPUs (Intel Xeon).", "Our DFT code, r²SCAN+U single point, 3 runs (28 atoms, spin-polarised): from 53 s (64 k-points, light settings) to 4.4 min (256 k-points) on 4 vCPUs, summing to 6.3 min.", "Our DFT code, r²SCAN+U single point, 7 runs (spin-polarised, light settings): from 29 s (56 atoms, 32 k-points) to 78 s (56 atoms, 48 k-points) on 16 vCPUs, summing to 5.8 min.", "Our DFT code, r²SCAN+U relaxation (28 atoms, 36 k-points, spin-polarised, 6 steps): 5 s on one H100 GPU.", "Our DFT code, r²SCAN+U relaxation, 4 runs (spin-polarised): from 22 s (28 atoms, 36 k-points, 3 steps) to 95 s (56 atoms, 54 k-points, 8 steps) on 16 vCPUs, summing to 3.6 min.", "Our DFT code, r²SCAN+U relaxation, 3 runs: from 45 s (28 atoms, 64 k-points, 9 steps) to 4.1 min (56 atoms, 3×3×3 k-mesh, spin-polarised, 8 steps) on 4 vCPUs (Intel Xeon), summing to 8.2 min.", "Our DFT code, r²SCAN+U single point with band energies, 2 runs (56 atoms, 3×3×3 k-mesh, spin-polarised): 5 s (bands at 22 k-points) and 6 s (bands at 53 k-points) on one H100 GPU.", "Our DFT code, r²SCAN+U single point with band energies (56 atoms, 3×3×3 k-mesh, bands at 9 k-points, spin-polarised): 23 s on 16 vCPUs (AMD EPYC).", "Together these used 8.6 vCPU-hours and 16 s of an H100."]}}